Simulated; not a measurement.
{"formula": "Ca6PtZn5", "space_group": "Cmmm", "property": "optical response and colour of a metal", "method": {"name": "r²SCAN", "program": "dft", "known_error": "In our tests on 21 metals, its reflectance near 633 nm missed the measured one by 4 percentage points in the median, but by 19 to 28 in copper, TiN and AuAl₂, and in an earlier test by 38 in VN."}, "notes": ["The spectrum is that of independent particles, without local fields or spin–orbit coupling. The free electrons' damping isn't calculated, but taken as 0.1 eV. The transitions between bands are smeared by 0.1 eV, and their lifetimes, which would smooth peaks and dips, are left out.", "A reflectance is a flat surface's at normal incidence, and the colour is that of its mirror reflection in daylight. They and ε are means over polarisations. The film is free-standing and has that mean ε, and the sunlight is AM1.5G. The sphere is far smaller than the wavelength, and a value for a range is a mean over photon energy. The dip is the lowest clear local minimum from 390 to 750 nm, and its place is only rough.", "The lowest plasmon is taken as the first energy at which ε₁ rises through zero with an ε₂ under 2, or under 5 if that zero is sharp. The strongest peak of energy loss can lie far higher. Over 8 eV ε₁ often grazes zero, so the plasmon can be many eV wide, and another zero could have counted. Its energy hasn't been tested against measurement."], "structure": {"cell": {"a": 5.103, "b": 15.345, "c": 7.233}, "sites": [["Ca", "4k", 0, 0, 0.238], ["Ca", "8n", 0, 0.339, 0.245], ["Pt", "2b", 0.5, 0, 0], ["Zn", "2c", 0.5, 0, 0.5], ["Zn", "4i", 0, 0.1762, 0], ["Zn", "4j", 0, 0.1677, 0.5]], "relaxed_in": "r²SCAN", "starting_structure": "a calculated one from the Alexandria database"}, "values": {"unscreened_plasma_energy_of_free_electrons_eV": 5.13, "least_unscreened_plasma_energy_over_polarisations_eV": 4.84, "polarisation_of_plasmon_and_onset": "none, as they are those of the mean ε", "lowest_plasmon_eV": 11.59, "interband_onset_eV": null, "reflectance_percent": {"450 nm": 45, "550 nm": 42, "633 nm": 65, "650 nm": 69}, "permittivity_at_633_nm": {"ε1": -5.8, "ε2": 4.5}, "dip_in_reflectance": {"wavelength_nm": 540, "reflectance_percent": 42}, "interband_ε2": {"0.5 eV": 52, "0.75 eV": 21, "1 eV": 11, "1.25 eV": 7.1, "1.5 eV": 5.4, "2 eV": 4.2, "3 eV": 7.0, "5 eV": 3.9}, "plasmonic_quality_−ε1/ε2_at_633_nm": 1.3, "colour_CIELAB": {"L*": 74, "a*": 12, "b*": 2, "C*": 13}, "sunlight_absorbed_by_an_opaque_piece_percent": 29, "daylight_through_a_10_nm_film_percent": 53, "width_of_hyperbolic_range_eV": 0.0, "absorption_of_a_small_sphere_in_water_um2_per_um3": {"400 to 700 nm": 37, "700 to 1350 nm": 4.2}, "mean_interband_ε2_from_800_to_2500_nm": 16}, "ground_state": {"method": "r²SCAN", "program": "dft", "energy_above_hull_meV_per_atom": 74, "magnetic_order": "none"}, "notes_on_the_results": {"notes": ["The free electrons' plasma energy is 5.13 eV (5.3 along a, 4.8 along b and 5.3 along c). With the transitions between bands, the lowest plasmon lies at 11.59 eV, where the mean ε₁ rises through zero and ε₂, with the free electrons' part, is 0.38.", "Up to 8 eV, the mean ε₂ of the transitions between bands has a local peak of 7.6 at 2.5 eV. It is already over 1 at 0.3 eV, the lowest energy that is looked at, so no onset is given. A clear window, in which it stays under 1 just above the plasmon, is looked for only where the plasmon lies under 5 eV.", "At 633 nm, depending on the polarisation, it reflects 66% along a, 66% along b and 63% along c, a contrast of 3 points.", "Between 0.5 and 5 eV, a small sphere of it in water absorbs with its most prominent peak at 2.08 eV, where its cross-section for each volume is 46 μm² per μm³ and ε is −3.5 + 4.6i for the polarisation that absorbs most. By 5 eV that cross-section has risen further, to 106. The sphere's plasmon needs ε₁ near −3.5 and a small ε₂."]}, "run_times": {"this_property": ["r²SCAN single point with independent-particle optics (12 atoms, 192 k-points, 96-point k-mesh for the optics, 186 bands, k·p interpolation between the k-points): 68 s on 4 vCPUs (AMD EPYC)."]}}